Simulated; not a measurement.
{"formula": "Ba2MnMoO6", "space_group": "Fm-3m", "property": "infrared spectrum", "method": {"name": "r²SCAN+U (U = 1.7 eV on Mn and 2.7 eV on Mo), from the harmonic vibrations at Γ and the Born charges, with those charges from Berry phases, and with the electronic permittivity in HSE06", "program": "dft", "known_error": "In our tests of r²SCAN on 200 measured infrared and Raman lines of 41 crystals, half of the frequencies were within 1.6% and nine in ten within 7%, soft ones worst, but no intensity was compared with a measurement; none of those tests was on a magnet."}, "notes": ["In our tests HSE06's electronic permittivity was 5% below the measured one in MnO, and 7 to 25% below PBEsol+U's in four oxides.", "By symmetry, the optical modes are A1g + Eg + 2T2g, seen in Raman spectra alone; 4T1u, seen in infrared spectra alone; and T1g + T2u, seen in neither.", "The magnetic order has less symmetry than the atoms, and the modes are averaged over its domains, so any splitting that it causes is left out.", "The lines are at their harmonic, transverse frequencies. Stability away from Γ wasn't calculated. Intensities are areas, averaged over directions and for a mole of the formula as it's written. A relative one has the largest as 100, and is null where symmetry forbids the line. Only the main shares of the kinetic energy are given. A line with no motion named may still stretch bonds.", "The remaining notes are on the crystal's structure and ground state.", "In our tests on oxides of divalent Mn or Ni, the gap in r²SCAN with a U was mostly too narrow, by up to 1.8 eV.", "r²SCAN+U can choose the wrong magnetic order, or give one to a crystal that really has none."], "values": {"infrared_active_lines": 4, "strongest_line_cm-1": 557, "its_intensity_km_per_mol": 4205, "total_intensity_km_per_mol": 12108, "highest_polar_longitudinal_frequency_cm-1": 712, "lines": [{"frequency_cm-1": 89, "symmetry": "T1g", "relative_intensity": null, "raman_active": false, "kinetic_energy": "O 100%", "motion": "turns MoO₆ groups"}, {"frequency_cm-1": 112, "symmetry": "T2g", "relative_intensity": null, "raman_active": true, "kinetic_energy": "Ba 100%"}, {"frequency_cm-1": 125, "symmetry": "T1u", "relative_intensity": 52, "raman_active": false, "kinetic_energy": "Ba 44%, O 40%, Mo 15%"}, {"frequency_cm-1": 172, "symmetry": "T1u", "relative_intensity": 78, "raman_active": false, "kinetic_energy": "Mn 75%, O 20%", "motion": "stretches Mn–O"}, {"frequency_cm-1": 209, "symmetry": "T2u", "relative_intensity": null, "raman_active": false, "kinetic_energy": "O 100%", "motion": "bends MoO₆ groups"}, {"frequency_cm-1": 322, "symmetry": "T1u", "relative_intensity": 57, "raman_active": false, "kinetic_energy": "Mo 60%, O 27%", "motion": "bends MoO₆ groups"}, {"frequency_cm-1": 415, "symmetry": "T2g", "relative_intensity": null, "raman_active": true, "kinetic_energy": "O 100%", "motion": "bends MoO₆ groups"}, {"frequency_cm-1": 506, "symmetry": "Eg", "relative_intensity": null, "raman_active": true, "kinetic_energy": "O 100%", "motion": "stretches Mo–O antisymmetrically"}, {"frequency_cm-1": 557, "symmetry": "T1u", "relative_intensity": 100, "raman_active": false, "kinetic_energy": "O 94%", "motion": "stretches Mo–O antisymmetrically"}, {"frequency_cm-1": 775, "symmetry": "A1g", "relative_intensity": null, "raman_active": true, "kinetic_energy": "O 100%", "motion": "stretches Mo–O symmetrically"}]}, "structure": {"cell": {"a": 8.202}, "sites": [["Ba", "8c", 0.25, 0.25, 0.25], ["Mn", "4a", 0, 0, 0], ["Mo", "4b", 0.5, 0.5, 0.5], ["O", "24e", 0.2653, 0, 0]], "relaxed_in": "r²SCAN+U (U = 1.7 eV on Mn and 2.7 eV on Mo)", "starting_structure": "a measured one from the Crystallography Open Database"}, "ground_state": {"method": "r²SCAN+U", "program": "dft", "energy_above_hull_meV_per_atom": 0, "magnetic_order": "antiferromagnetic"}, "notes_on_the_results": {"notes": ["The Born charges, as means over directions and each element's atoms, are 2.81 for Ba, 3.18 for Mn, 7.47 for Mo and −2.71 for O. A flat surface's strongest phonon polariton, at which the permittivity is −1, lies at 680 cm⁻¹."]}, "run_times": {"this_property": ["r²SCAN+U finite-difference Γ-point phonons with their ground state (20 atoms, 64 k-points, spin-polarised): 7.7 min on 16 vCPUs (AMD EPYC).", "r²SCAN+U single point with Berry-phase polarisation, 9 runs (20 atoms, 5×5×5 k-mesh, spin-polarised): 41 s to 1.9 min each on 16 vCPUs (AMD EPYC), summing to 13 min.", "HSE06 single point (20 atoms, 25 k-points, spin-polarised): 28 s on 16 vCPUs (AMD EPYC).", "HSE06 DFPT permittivity and Born charges with their ground state (20 atoms, 25 k-points, spin-polarised): 7.3 min on 32 vCPUs (AMD EPYC).", "Together these used 9.6 vCPU-hours."]}}